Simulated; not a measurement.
{"formula": "Ba3SrAm2Ir2O12", "space_group": "P-4", "property": "plasma frequency and Fermi velocity", "method": {"name": "r²SCAN", "program": "The DFT code and BoltzTraP2 26.3.1", "known_error": "In our tests on 28 metals, its plasma frequencies missed the measured ones by 13% in the median and were mostly too high, most of all in the magnets Fe and FeSn, at 1.7 and 2.6 times the measured."}, "notes": ["BoltzTraP2 interpolated the bands from 2641 irreducible k-points. The sums over the Fermi surface are at 300 K, without spin–orbit coupling. The plasma frequency is Drude's, unscreened. All electrons are taken to have one mean free path λ, which isn't calculated. Correlations that make electrons heavier are left out.", "In reality an actinide's 5f bands are much changed by spin–orbit coupling and by correlation, which are left out, so these figures are only a rough guide wherever those bands reach the Fermi level.", "These are the figures of the magnetic order that is given, and can change much with that order.", "The remaining notes are on the crystal's structure and ground state.", "Nearly all the compounds of Am from which the hull is built are copies of like elements' compounds, so a missing competing phase is likelier than usual.", "A partly filled 5f shell has several states in r²SCAN, and a calculation can end in one that is up to 0.1 eV per atom above the lowest, with another gap and another ranking of the magnetic orders. In our tests against measurement, r²SCAN bound trivalent americium too weakly, by about 0.8 eV for each Am atom, and tetravalent by 0.4. So it can make americium divalent where it really isn't.", "The ground state's moments on americium are the spins alone, without the orbital moments that spin–orbit coupling brings. In trivalent americium, the usual kind, the orbital moment cancels the spin, so americium may really have no moment.", "r²SCAN puts the filled 5f levels of americium too high and the empty ones too low, which can close a gap, and then makes its magnetic order unreliable.", "Without a U, r²SCAN can turn an insulating oxide or halide with moments into a metal.", "The magnetic orders were compared without spin–orbit coupling, which is strong on Ir, and can change which is lowest.", "r²SCAN can give a metal moments that are too large, or that the real one lacks, and can choose the wrong order."], "values": {"plasma_frequency_eV": 1.18, "rms_fermi_velocity_1e5_m_per_s": 1.76, "resistivity_times_mean_free_path_1e-16_ohm_m2": 65.0, "lowest_plasma_frequency_eV": 1.11, "highest_plasma_frequency_eV": 1.31, "resistivity_times_mean_free_path_along_best_axis_1e-16_ohm_m2": 50.9, "resistivity_times_mean_free_path_along_worst_axis_1e-16_ohm_m2": 75.4, "spin_polarisation_of_current_percent": 100}, "structure": {"cell": {"a": 5.888, "c": 8.452}, "sites": [["Ba", "1a", 0, 0, 0], ["Ba", "1b", 0, 0, 0.5], ["Ba", "1c", 0.5, 0.5, 0], ["Sr", "1d", 0.5, 0.5, 0.5], ["Am", "2g", 0, 0.5, 0.2515], ["Ir", "2g", 0, 0.5, 0.7479], ["O", "2g", 0, 0.5, 0.5145], ["O", "2g", 0, 0.5, 0.9842], ["O", "4h", 0.2037, 0.23, 0.7493], ["O", "4h", 0.2753, 0.6991, 0.7423]], "relaxed_in": "r²SCAN", "starting_structure": "a guess, made by putting other elements into another crystal's structure, with its cell estimated from like compounds, by learned potentials and a fit to DFT's volumes"}, "ground_state": {"method": "r²SCAN", "program": "dft", "energy_above_hull_meV_per_atom": 8, "magnetic_order": "ferrimagnetic"}, "notes_on_the_results": {"notes": ["The plasma frequency is 1.11 eV in the ab plane and 1.31 along c, with a root mean square of 1.18.", "The resistivity times λ is 75.4 × 10⁻¹⁶ Ω m² in the ab plane and 50.9 along c, with a harmonic mean of 65.0.", "The mean plasma frequency is 1.18 eV for the majority spin and 0.00 eV for the minority spin, which add in squares. In these sums the two spins have 0.25 and 0.00 states per eV and atom. With one relaxation time, the current's spin polarisation is 100%, in favour of the majority spin.", "The remaining notes are on the crystal's structure and ground state.", "The crystal's relaxation began in space group P1 with 20 atoms in the primitive cell, and ended within 0.03 Å of the higher symmetry of space group P-4."]}, "run_times": {"this_property": ["r²SCAN single point with band energies, 14 runs (20 atoms, 288 k-points, spin-polarised): from 6.0 min (bands at 320 k-points) to 31 min (bands at 321 k-points) on 16 vCPUs, summing to 2.9 h.", "BoltzTraP2, band interpolation and Boltzmann transport, 4 runs (20 atoms, 10 bands): from 2 s (122 irreducible k-points) to 38 s (2,641 irreducible k-points) on 4 vCPUs (AMD EPYC), summing to 48 s.", "Together these used 47 vCPU-hours."]}}